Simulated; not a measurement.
{"formula": "Tl3IBrF", "space_group": "P2_1/m", "property": "Bader charges", "method": {"name": "r²SCAN+rVV10, with Bader's analysis of the density", "program": "our DFT code", "known_error": "In our tests on over 100 crystals, our DFT code's and VASP's mean charges of an element differed by 0.01 e in the median, and by about 0.3 e at most, in perchlorates, where our DFT code's match a calculation with all the electrons."}, "notes": ["Sites are numbered by element in the order of the structure's list, and are given only where an element's atoms differ by 0.05 e or more.", "A Bader charge is not an oxidation state: in a salt it's usually smaller, and in an alloy it also counts how the atoms share the space.", "Our own script averages the atoms' charges, and gives any maximum of the density on a bond between two like atoms of a non-metal or metalloid to those atoms.", "The values leave out spin–orbit coupling.", "The remaining notes are on the crystal's structure and ground state.", "Without spin–orbit coupling, the gap in r²SCAN+rVV10 of a halide of Tl or Pb is typically about 10% too narrow.", "With spin–orbit coupling a gap in r²SCAN+rVV10 is usually too narrow, so it needn't be nearer the real one than the gap without."], "structure": {"cell": {"a": 8.296, "b": 4.797, "c": 9.69, "beta": 105.47}, "sites": [["Tl", "2e", 0.0204, 0.25, 0.367], ["Tl", "2e", 0.4624, 0.25, 0.2682], ["Tl", "2e", 0.8103, 0.25, 0.9447], ["I", "2e", 0.2725, 0.25, 0.8094], ["Br", "2e", 0.702, 0.25, 0.5746], ["F", "2e", 0.0815, 0.25, 0.1305]], "relaxed_in": "r²SCAN+rVV10", "starting_structure": "a calculated one from the Alexandria database"}, "values": {"mean_charges_e": {"Tl": 0.68, "I": -0.6, "Br": -0.65, "F": -0.8}, "charges_of_unlike_sites_e": {"Tl1": 0.67, "Tl2": 0.64, "Tl3": 0.74}, "mean_basin_volumes_Å3": {"Tl": 29.5, "I": 47.5, "Br": 35.3, "F": 14.6}}, "ground_state": {"method": "r²SCAN+rVV10", "program": "our DFT code", "energy_above_hull_meV_per_atom": 11, "magnetic_order": "none"}, "run_times": {"this_property": ["Our DFT code, r²SCAN+rVV10 single point with Bader charges (12 atoms, 100 k-points): 7 s on 16 vCPUs (AMD EPYC)."]}}